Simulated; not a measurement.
{"formula": "RbCeCoF6", "space_group": "Imma", "property": "orbital make-up of the electronic states", "method": {"name": "r²SCAN+U (U = 1 eV on Ce and 2.3 eV on Co), with Löwdin's projections of the states", "program": "dft", "known_error": "We haven't tested it with a U on an f shell, and without a U another choice of orbitals often changes a share by 10 to 60% of itself, and typically moves a centre by 0.1 eV, or by 0.3 for an early metal's d and 0.7 for a metal's p."}, "notes": ["The DFT code projects the states on free atoms' orbitals, made orthogonal by Löwdin's method, and our own script averages over energy, so counts and shares are approximate.", "A shell's centre is the mean energy of the middle 80% of its filled states, over all its element's atoms, and its marks are the means around their 10% and 90% points. Its count includes its share of the bonds, so a formally empty shell has one too.", "What a shell has below the lowest energy that is counted, as in the 2s bands of N, O and F, is left out, so its count can be short.", "Energies are from the valence-band top, and states are counted down to −12 eV, or −17 for Rb 4p. A shell may have gaps between its marks, so its centre is a mean and needn't be a level. Weight in a distant band can pull a mark far out, and the centre too.", "The U lowers the filled states of the shell that it acts on and raises the empty ones, so these figures depend on its size.", "The shares of the highest filled and the lowest empty state are means over any states that are degenerate with them. Those within 0.3 eV can differ, since a flatter band nearby can outweigh that state.", "The rest of the states lies in shells that aren't named, such as most elements' outer s, or in no orbital, as between the atoms. Most metals' empty p shells aren't projected on, so their neighbours' counts and shares take in part of that weight.", "The d shell of Ce is wide enough to take in part of the neighbours' states, so its weight in the filled states can be too high.", "These states are calculated without spin–orbit coupling, which would split Ce 4f and Rb 4p.", "The remaining notes are on the crystal's structure and ground state.", "In our tests on five chlorides and bromides, the gap in r²SCAN with a U was up to 1.5 eV too narrow. We have tested no fluoride, whose gap may be several eV too narrow.", "r²SCAN+U can choose the wrong magnetic order, or give one to a crystal that really has none."], "caution": "The crystal's structure or ground state is in some doubt; see the notes after the results.", "values": {"filled_shells": {"Rb 4p": {"electrons_per_atom": 6.0, "centre_eV": -10.58, "lower_mark_eV": -10.7, "upper_mark_eV": -10.4}, "Ce 5d": {"electrons_per_atom": 0.9, "centre_eV": -6.02, "lower_mark_eV": -7.1, "upper_mark_eV": -4.4}, "Ce 4f": {"electrons_per_atom": 1.2, "centre_eV": -0.33, "lower_mark_eV": -4.3, "upper_mark_eV": 0.0}, "Co 3d": {"electrons_per_atom": 7.1, "centre_eV": -3.6, "lower_mark_eV": -6.7, "upper_mark_eV": -1.6}, "F 2p": {"electrons_per_atom": 5.6, "centre_eV": -5.21, "lower_mark_eV": -6.8, "upper_mark_eV": -3.9}}, "shares_within_0.3_eV_of_the_valence_band_top_percent": {"Ce 4f": 99, "F 2p": 1}, "shares_within_0.3_eV_of_the_conduction_band_bottom_percent": {"Ce 4f": 97, "F 2p": 2, "Co 3d": 1, "the rest": 1}, "shares_of_the_highest_filled_state_percent": {"Ce 4f": 99, "F 2p": 1}, "shares_of_the_lowest_empty_state_percent": {"Ce 4f": 98, "F 2p": 1}}, "structure": {"cell": {"a": 7.341, "b": 7.896, "c": 10.307}, "sites": [["Rb", "4e", 0, 0.25, 0.583], ["Ce", "4a", 0, 0, 0], ["Co", "4c", 0.25, 0.25, 0.25], ["F", "4e", 0, 0.25, 0.1577], ["F", "4e", 0, 0.25, 0.8778], ["F", "16j", 0.2251, 0.0645, 0.3839]], "relaxed_in": "r²SCAN+U (U = 1 eV on Ce and 2.3 eV on Co)", "starting_structure": "a calculated one from the Alexandria database"}, "ground_state": {"method": "r²SCAN+U", "program": "dft", "energy_above_hull_meV_per_atom": 85, "magnetic_order": "antiferromagnetic", "kind_of_order_is_decided_in_this_method": false}, "notes_on_the_results": {"notes": ["The highest energy at which Rb 4p holds most of the states is −10.40 eV, and the next band begins 2.55 eV above that.", "The remaining notes are on the crystal's structure and ground state.", "The magnetic order is undecided, since the lowest states are too close to rank with confidence.", "The electrons with a U may settle in several states, and this is the lowest that a search found in this cell."]}, "run_times": {"this_property": ["r²SCAN+U single point with density of states (18 atoms, 5×5×5 k-mesh, 10×10×10 k-mesh for the density of states, spin-polarised): 4.2 min on 16 vCPUs (Intel Xeon)."]}}